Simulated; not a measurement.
{"formula": "Y8CAs4S3", "space_group": "R-3m", "property": "plasma frequency and Fermi velocity", "method": {"name": "r²SCAN", "program": "The DFT code and BoltzTraP2 26.3.1", "known_error": "In our tests on 28 metals, its plasma frequencies missed the measured ones by 13% in the median and were mostly too high, most of all in the magnets Fe and FeSn, at 1.7 and 2.6 times the measured."}, "notes": ["BoltzTraP2 interpolated the bands from 489 irreducible k-points. The sums over the Fermi surface are at 300 K, without spin–orbit coupling. The plasma frequency is Drude's, unscreened. All electrons are taken to have one mean free path λ, which isn't calculated. Correlations that make electrons heavier are left out."], "values": {"plasma_frequency_eV": 3.68, "rms_fermi_velocity_1e5_m_per_s": 7.61, "resistivity_times_mean_free_path_1e-16_ohm_m2": 27.8, "lowest_plasma_frequency_eV": 3.67, "highest_plasma_frequency_eV": 3.72, "resistivity_times_mean_free_path_along_best_axis_1e-16_ohm_m2": 27.6, "resistivity_times_mean_free_path_along_worst_axis_1e-16_ohm_m2": 27.9}, "structure": {"cell": {"a": 7.976, "c": 19.46}, "sites": [["Y", "6c", 0, 0, 0.2499], ["Y", "18h", 0.1566, 0.8434, 0.0783], ["C", "3a", 0, 0, 0], ["As", "3b", 0, 0, 0.5], ["As", "9d", 0.5, 0, 0.5], ["S", "9e", 0.5, 0, 0]], "relaxed_in": "r²SCAN", "starting_structure": "a calculated one from the Alexandria database"}, "ground_state": {"method": "r²SCAN", "program": "dft", "energy_above_hull_meV_per_atom": 61, "magnetic_order": "none"}, "notes_on_the_results": {"notes": ["The plasma frequency is 3.67 eV in the ab plane and 3.72 along c, with a root mean square of 3.68. On their own k-mesh, these sums have 0.20 states per eV and atom at the Fermi level.", "The resistivity times λ is 27.9 × 10⁻¹⁶ Ω m² in the ab plane and 27.6 along c, with a harmonic mean of 27.8."]}, "run_times": {"this_property": ["r²SCAN single point with band energies, 7 runs (16 atoms, 5×5×5 k-mesh): from 11 s (bands at 32 k-points) to 2.0 min (bands at 320 k-points) on 16 vCPUs, summing to 4.5 min.", "BoltzTraP2, band interpolation and Boltzmann transport, 4 runs (16 atoms): from 3 s (3 bands, 32 irreducible k-points) to 7 s (4 bands, 489 irreducible k-points) on 4 vCPUs (AMD EPYC), summing to 18 s.", "Together these used 73 vCPU-minutes."]}}